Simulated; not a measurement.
{"formula": "Ca4PdGa", "space_group": "C2/c", "property": "magnetic ground state among collinear orders", "method": {"name": "r²SCAN", "program": "dft", "known_error": "On metals with no moment on V to Ni or in an f shell in our tests, it told rightly whether a magnet has a net moment or is an antiferromagnet in 4 of 7, gave moments to 7 of 18 that have no magnetic order, and made weak magnets' moments several times too large. Its competing phases and elements may have used any of our builds. Put on one zero, their energies agreed within 0.13 meV per atom in nine of ten, but about one magnetic run in fifty ended in another state."}, "notes": ["The polarisation is averaged over about 0.1 eV."], "caution": "Some of these results are doubtful; see the notes after them.", "values": {"magnetic_order": "ferromagnetic", "kind_of_order_is_decided_in_this_method": false, "net_moment_μB_per_formula_unit": 0.34, "magnetisation_T": 0.022, "spin_polarisation_at_fermi_level_percent": 6, "list_of_orders": [{"order": "parallel spins", "energy_meV_per_magnetic_atom": 0}, {"order": "no moments", "energy_meV_per_magnetic_atom": 2.1}]}, "structure": {"cell": {"a": 9.358, "b": 13.882, "c": 6.498, "beta": 121.64}, "sites": [["Ca", "8f", 0.1252, 0.1786, 0.0899], ["Ca", "8f", 0.2022, 0.4408, 0.2762], ["Pd", "4e", 0, 0.0043, 0.25], ["Ga", "4e", 0, 0.6359, 0.25]], "relaxed_in": "r²SCAN", "starting_structure": "a calculated one from the Alexandria database"}, "ground_state": {"method": "r²SCAN", "program": "dft", "energy_above_hull_meV_per_atom": 49}, "notes_on_the_results": {"notes": ["By their coarse meshes of k-points, the list's energies can be several meV off.", "In a separate calculation of its elastic constants at 0 K, a strain lowered the structure's energy, so it came out mechanically unstable. These values are for it undistorted.", "The magnetic order is undecided, since no order with opposed spins was tried. The values are for parallel spins. The moment lies between the atoms. DFT often gives a metal weak moments that the real one lacks, so this one's may not be real.", "This is the lowest state found from two collinear starts. The list's distances and energies, per Ca, are from rougher runs with fewer k-points, on the structure relaxed from parallel spins. With the full k-points, and relaxed only where that promised a gain, the best other state lies 2.2 meV per Ca higher. Most of the moment lies outside the spheres of the atoms that count as magnetic, so these energies aren't couplings between those atoms' spins."]}}